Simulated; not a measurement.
{"formula": "CaGaF6", "space_group": "Fm-3m", "property": "orbital make-up of the electronic states", "method": {"name": "r²SCAN, with Löwdin's projections of the states", "program": "our DFT code", "known_error": "In our tests on 61 crystals, our DFT code and VASP agreed within 0.05 eV on a centre and 1 point on a share nine times in ten, but another choice of orbitals often changes a share by 10 to 60% of itself, and typically moves a centre by 0.1 eV, or by 0.3 for an early metal's d and 0.7 for a metal's p."}, "notes": ["Our DFT code projects the states on free atoms' orbitals, made orthogonal by Löwdin's method, and our own script averages over energy, so counts and shares are approximate.", "A shell's centre is the mean energy of the middle 80% of its filled states, over all its element's atoms, and its marks are the means around their 10% and 90% points. Its count includes its share of the bonds, so a formally empty shell has one too.", "What a shell has below the lowest energy that is counted, as in the 2s bands of N, O and F, is left out, so its count can be short.", "Energies are from the Fermi level, and states are counted down to −12 eV, or −17 for Ga 4s. A shell may have gaps between its marks, so its centre is a mean and needn't be a level. Weight in a distant band can pull a mark far out, and the centre too.", "Densities of states are of both spins, and are converged to about 5%, except beside narrow peaks and in dips. Those at the Fermi level are averaged over about 0.1 eV, so beside a steep edge they take in its tail.", "Most metals' empty p shells aren't projected on, so their neighbours' counts and shares take in part of that weight.", "The empty d shell of Ca is projected on for the shares, and not for the counts.", "The d shell of Ca is wide enough to take in part of the neighbours' states, so its weight at the Fermi level can be too high.", "The remaining notes are on the crystal's structure and ground state.", "r²SCAN can give a metal moments that are too large, or that the real one lacks, and can choose the wrong order."], "caution": "The crystal's structure or ground state is in some doubt; see the notes after the results.", "structure": {"cell": {"a": 8.245}, "sites": [["Ca", "4a", 0, 0, 0], ["Ga", "4b", 0.5, 0.5, 0.5], ["F", "24e", 0.2722, 0, 0]], "relaxed_in": "r²SCAN", "starting_structure": "a calculated one from the Alexandria database"}, "values": {"filled_shells": {"Ga 4s": {"electrons_per_atom": 0.4, "centre_eV": -4.67, "lower_mark_eV": -4.8, "upper_mark_eV": -4.6}, "Ga 4p": {"electrons_per_atom": 0.5, "centre_eV": -2.68, "lower_mark_eV": -3.0, "upper_mark_eV": -1.2}, "F 2p": {"electrons_per_atom": 5.6, "centre_eV": -1.26, "lower_mark_eV": -3.2, "upper_mark_eV": -0.4}}, "states_at_the_fermi_level_per_eV_per_atom": 1.08, "mean_states_per_eV_per_atom_in_ranges_from_the_fermi_level": {"−1.5 to 0 eV": 1.99, "−0.3 to 0 eV": 0.77, "0 to 0.3 eV": 0.43, "0 to 1.5 eV": 0.087}, "shares_at_the_fermi_level_percent": {"F 2p": 100}, "states_at_the_fermi_level_per_eV_per_atom_of_its_element": {"Ca 3d": 0.016, "Ga 4s": 0.0, "Ga 4p": 0.005, "F 2p": 1.43}}, "ground_state": {"method": "r²SCAN", "program": "our DFT code", "energy_above_hull_meV_per_atom": 155, "magnetic_order": "ferromagnetic", "kind_of_order_is_decided_in_this_method": false}, "notes_on_the_results": {"notes": ["Within 1.5 eV of the Fermi level the density of states, per eV and atom and averaged over about 0.1 eV, is highest (3.06) at −0.90 eV. It stays above half of that from −1.33 to −0.38 eV. Within 1.5 eV of the Fermi level it is lowest (0.000) at the upper end of that range.", "The remaining notes are on the crystal's structure and ground state.", "The magnetic order is undecided, since the lowest states are too close to rank with confidence.", "The crystal's carriers and moments are those of holes in its anions' p bands. A functional without exact exchange spreads such holes too far, and so can a hybrid on the same symmetric structure. A real crystal would probably trap them, on single anions or in bonds between two, and not be a magnetic metal."]}, "run_times": {"this_property": ["Our DFT code, r²SCAN single point with density of states, 2 runs (8 atoms, 8×8×8 k-mesh, 14×14×14 k-mesh for the density of states, spin-polarised): 12 to 13 s each on 16 vCPUs (AMD EPYC).", "Of these, the runs added for the analysis of the shells (methods run: r²SCAN) used 3.2 vCPU-minutes.", "Of these, the runs added for the analysis of the Fermi level (methods run: r²SCAN) used 3.5 vCPU-minutes.", "A calculation may also rest on runs that weren't added for it."]}}